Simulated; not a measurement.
{"formula": "V12IrGe3", "space_group": "Pmmm", "property": "plasma frequency and Fermi velocity", "method": {"name": "r²SCAN", "program": "The DFT code and BoltzTraP2 26.3.1", "known_error": "In our tests on 28 metals, its plasma frequencies missed the measured ones by 13% in the median and were mostly too high, most of all in the magnets Fe and FeSn, at 1.7 and 2.6 times the measured."}, "notes": ["BoltzTraP2 interpolated the bands from 1160 irreducible k-points. The sums over the Fermi surface are at 300 K, without spin–orbit coupling. The plasma frequency is Drude's, unscreened. All electrons are taken to have one mean free path λ, which isn't calculated. Correlations that make electrons heavier are left out."], "structure": {"cell": {"a": 4.739, "b": 4.736, "c": 9.486}, "sites": [["V", "2m", 0, 0.2517, 0], ["V", "2n", 0, 0.2474, 0.5], ["V", "2s", 0.5, 0, 0.1193], ["V", "2s", 0.5, 0, 0.37], ["V", "4x", 0.2517, 0.5, 0.2498], ["Ir", "1f", 0.5, 0.5, 0], ["Ge", "1h", 0.5, 0.5, 0.5], ["Ge", "2q", 0, 0, 0.2516]], "relaxed_in": "r²SCAN", "starting_structure": "a calculated one from the Alexandria database"}, "values": {"plasma_frequency_eV": 2.32, "rms_fermi_velocity_1e5_m_per_s": 1.57, "resistivity_times_mean_free_path_1e-16_ohm_m2": 16.1, "lowest_plasma_frequency_eV": 2.2, "highest_plasma_frequency_eV": 2.41, "resistivity_times_mean_free_path_along_best_axis_1e-16_ohm_m2": 14.5, "resistivity_times_mean_free_path_along_worst_axis_1e-16_ohm_m2": 18.1}, "ground_state": {"method": "r²SCAN", "program": "dft", "energy_above_hull_meV_per_atom": 4, "magnetic_order": "none"}, "notes_on_the_results": {"notes": ["The plasma frequency is 2.41 eV along b, 2.36 along a and 2.20 along c, with a root mean square of 2.32. On their own k-mesh, these sums have 1.12 states per eV and atom at the Fermi level.", "The resistivity times λ is 14.5 × 10⁻¹⁶ Ω m² along b, 16.1 along a and 18.1 along c, with a harmonic mean of 16.1."]}, "run_times": {"this_property": ["r²SCAN single point with band energies, 8 runs (16 atoms, 216 k-points): from 15 s (bands at 80 k-points) to 34 s (bands at 580 k-points) on 16 vCPUs (AMD EPYC), summing to 3.7 min.", "BoltzTraP2, band interpolation and Boltzmann transport, 4 runs (16 atoms, 14 bands): from 5 s (80 irreducible k-points) to 13 s (1,160 irreducible k-points) on 4 vCPUs (AMD EPYC), summing to 31 s.", "Together these used 62 vCPU-minutes."]}}